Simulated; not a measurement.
{"formula": "Ca2FeReO6", "space_group": "P2_1/c", "property": "electronic permittivity and Born charges", "method": {"name": "HSE06 perturbation theory, with the ions held, on the structure from r²SCAN+U (U = 2.5 eV on Fe), in its magnetic order", "program": "dft", "known_error": "In our tests of HSE06 on 15 magnetic insulators, beside four in which it gave no value or didn't finish, the electronic permittivity was typically 6% from the measured one, and no crystal's mean error was much over 10%, except in two compounds of Eu, whose values were 20 and 51% too high, but no tested crystal had a moment on a 4d or 5d metal."}, "notes": ["The indices and the reflectance, at normal incidence, hold well below the gap and above the vibrations, and the polarisability is by Clausius and Mossotti's relation. A single permittivity is a mean over directions, and the single index and the reflectance follow from the mean electronic permittivity. The principal indices are listed lowest first, and the birefringence is their spread.", "Tensors have x along a and y in the plane of a and b, and a Born tensor is that of the atom at its site's listed position, with a row for each direction of the field. An element's sites are numbered in the structure's order.", "The structure's stability wasn't tested in HSE06.", "The values leave out spin–orbit coupling.", "The remaining notes are on the crystal's structure and ground state.", "The magnetic orders were compared without spin–orbit coupling, which is strong on Re, and can change which is lowest.", "r²SCAN+U can choose the wrong magnetic order, or give one to a crystal that really has none."], "caution": "Some of these results are doubtful; see the notes after them.", "values": {"electronic_permittivity": 6.88, "refractive_index": 2.62, "principal_refractive_indices": [2.356, 2.715, 2.776], "birefringence": 0.42, "reflectance_below_the_gap": 0.201, "electronic_polarisability_Å3_per_formula_unit": 18.4, "electronic_permittivity_tensor": [[7.35, 0, 0.2], [0, 7.71, 0], [0.2, 0, 5.57]], "born_charges_e": [{"site": "Ca", "mean": 2.49, "tensor": [[2.53, 0.07, 0.11], [0.3, 2.53, 0.11], [-0.04, 0.22, 2.41]]}, {"site": "Fe", "mean": 2.41, "tensor": [[1.67, -0.43, 0.04], [0.49, 2.04, -0.22], [0.7, 0.15, 3.53]]}, {"site": "Re", "mean": 7.69, "tensor": [[7.71, 1.18, 0.85], [-0.47, 8.32, 0.13], [0.09, -0.02, 7.03]]}, {"site": "O1", "mean": -2.42, "tensor": [[-3.32, 0.7, -0.4], [1.42, -2.27, 0.26], [-0.37, 0.14, -1.65]]}, {"site": "O2", "mean": -2.6, "tensor": [[-2.18, -1.62, -0.66], [-0.74, -3.75, -0.68], [-0.27, -0.42, -1.86]]}, {"site": "O3", "mean": -2.53, "tensor": [[-1.72, -0.08, 0.5], [0.11, -1.69, 0.1], [0.28, 0.24, -4.18]]}]}, "structure": {"cell": {"a": 5.416, "b": 5.641, "c": 9.308, "beta": 124.95}, "sites": [["Ca", "4e", 0.2325, 0.0593, 0.7465], ["Fe", "2a", 0, 0, 0], ["Re", "2d", 0.5, 0, 0.5], ["O", "4e", 0.1619, 0.1896, 0.4518], ["O", "4e", 0.2736, 0.7215, 0.4515], ["O", "4e", 0.3489, 0.0298, 0.2543]], "relaxed_in": "r²SCAN+U (U = 2.5 eV on Fe)", "starting_structure": "a calculated one from the Materials Project"}, "ground_state": {"method": "r²SCAN+U", "program": "dft", "energy_above_hull_meV_per_atom": 0, "magnetic_order": "ferrimagnetic"}, "notes_on_the_results": {"notes": ["Where the gap without exact exchange is narrow or closed, as it is here, HSE06's electronic permittivity can be far off.", "The remaining notes are on the crystal's structure and ground state.", "The crystal has moments on Re, which has no U, and in our tests on such compounds so narrow a gap in r²SCAN+U was typically a seventh of HSE06's."]}, "run_times": {"this_property": ["HSE06 single point (20 atoms, 36 k-points, spin-polarised): 11 min on 16 vCPUs (Intel Xeon).", "HSE06 DFPT permittivity and Born charges with their ground state (20 atoms, 36 k-points, further k-points of its own for the field's response, spin-polarised): 19 min on 32 vCPUs (Intel Xeon).", "Together these used 13 vCPU-hours."]}}